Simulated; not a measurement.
{"formula": "SrSnN", "space_group": "P4/nmm", "property": "band gap", "method": {"name": "HSE06, without phonons or spin–orbit coupling, but for the values that name the coupling", "program": "dft", "known_error": "In our tests HSE06 closed several narrow gaps, of up to 0.3 eV, and an optical one of 0.75 eV. A zero can also be false where the real crystal has a lower symmetry."}, "notes": ["The calculation keeps the crystal's symmetry, so it could miss a gap that needs orbitals or charges to order, or atoms to pair."], "structure": {"origin_choice": 2, "cell": {"a": 4.007, "c": 7.908}, "sites": [["Sr", "2c", 0.25, 0.25, 0.1494], ["Sn", "2c", 0.25, 0.25, 0.574], ["N", "2c", 0.25, 0.25, 0.8334]], "relaxed_in": "r²SCAN", "starting_structure": "a calculated one from the Alexandria database"}, "values": {"band_gap_eV": 0.0, "band_gap_with_spin_orbit_eV": 0.0}, "ground_state": {"method": "r²SCAN", "program": "dft", "energy_above_hull_meV_per_atom": 53, "band_gap_eV": 0.0, "band_gap_with_spin_orbit_eV": 0.0, "magnetic_order": "none"}, "notes_on_the_results": {"notes": ["When HSE06 is made self-consistent with spin–orbit coupling, there is still no gap."]}, "run_times": {"this_property": ["HSE06 single point with band energies (6 atoms, 128 k-points, bands at 3 k-points): 14 s on 16 vCPUs (AMD EPYC).", "r²SCAN+SOC single point with band energies (6 atoms, 192 k-points, with a search for the band edges over many further k-points): 8 s on 16 vCPUs (AMD EPYC).", "HSE06+SOC single point with band energies (6 atoms, 128 k-points, bands at 2 k-points): 86 s on 16 vCPUs (AMD EPYC).", "Together these used 29 vCPU-minutes."]}}